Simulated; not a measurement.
{"formula": "CaZnFe(AsO4)2(O2)", "space_group": "P-1", "property": "effective masses", "method": {"name": "r²SCAN+U without spin–orbit coupling or phonons, as the bare bands' conductivity masses, averaged over each edge's carriers at 300 K", "program": "The DFT code and BoltzTraP2 26.3.1", "known_error": "We have no test on magnets or on bands as narrow as its electrons', whose masses depend strongly on the functional and the U, and whose real carriers often hop as small polarons."}, "notes": ["A carrier's mass is the harmonic mean over directions.", "The distance to the next band is the least at one k-point, among the states within 0.1 eV of the edge.", "The moments are held in their order, which a real crystal may have lost at 300 K. Another order, even of nearly the same energy, can halve or double a heavy mass.", "Values are capped at 50 mₑ. A heavier mass is only rough, and the interpolation's noise can make it far too light.", "These masses can depend strongly on the U, and with the same U two codes differed by a quarter in one of our tests. Real carriers in such a crystal may hop as small polarons, which are left out.", "The remaining notes are on the crystal's structure and ground state.", "In our tests on oxides, the gap in r²SCAN with a U missed measured ones by 0.5 eV on average, and was about as often too wide as too narrow.", "r²SCAN+U can choose the wrong magnetic order, or give one to a crystal that really has none."], "caution": "Some of these results are doubtful; see the notes after them.", "structure": {"cell": {"a": 5.194, "b": 5.26, "c": 7.41, "alpha": 73.62, "beta": 73.86, "gamma": 76.5}, "sites": [["Ca", "1a", 0, 0, 0], ["Zn", "1g", 0, 0.5, 0.5], ["Fe", "1f", 0.5, 0, 0.5], ["As", "2i", 0.4374, 0.4202, 0.7889], ["O", "2i", 0.0856, 0.0828, 0.4536], ["O", "2i", 0.221, 0.6653, 0.249], ["O", "2i", 0.2772, 0.2736, 1.0039], ["O", "2i", 0.3373, 0.3107, 0.6212], ["O", "2i", 0.3468, 0.7617, 0.7437]], "relaxed_in": "r²SCAN+U (U = 2.5 eV on Fe)", "starting_structure": "a calculated one from the Alexandria database"}, "values": {"electron_mass_mₑ": "over 50", "electron_masses_by_direction_mₑ": {"at 18° from [10−1]": "over 50", "at 23° from b": "over 50", "at 12° from [1−11]": "over 50"}, "electron_density_of_states_mass_mₑ": 22, "effective_density_of_conduction_states_at_300_K_per_cm3": 2.6e+21, "distance_to_the_next_conduction_band_of_its_spin_eV": 1.01, "hole_mass_mₑ": 2.6, "hole_masses_by_direction_mₑ": {"at 2° from a": 0.98, "at 14° from the normal to the ac plane": 9.8, "normal to the ab plane": "over 50"}, "hole_density_of_states_mass_mₑ": 6.7, "effective_density_of_valence_states_at_300_K_per_cm3": 4.4e+20, "distance_to_the_next_valence_band_of_its_spin_eV": 0.19}, "ground_state": {"method": "r²SCAN+U", "program": "dft", "energy_above_hull_meV_per_atom": 87, "magnetic_order": "antiferromagnetic", "kind_of_order_is_decided_in_this_method": false}, "notes_on_the_results": {"notes": ["Electrons: 51 mₑ at 18° from [10−1], 85 at 23° from b and 160 at 12° from [1−11], with a harmonic mean of 79. Their density-of-states mass, with all bands and valleys, is 22.2 mₑ. At the edge's own wavevector, the next band of its spin lies 1.10 eV higher. Among the states within 0.1 eV of the edge, that vertical distance falls to about 1.01 eV.", "Holes: 0.98 mₑ at 2° from a, 9.82 at 14° from the normal to the ac plane and 68 normal to the ab plane, with a harmonic mean of 2.65. Their density-of-states mass, with all bands and valleys, is 6.71 mₑ. At the edge's own wavevector, the next band of its spin lies 0.39 eV lower. Among the states within 0.1 eV of the edge, that vertical distance falls to about 0.19 eV.", "The gap of these bands, 1.06 eV, is well under HSE06's, 2.58, but HSE06 can overstate the gaps of such compounds, so either may be the nearer.", "The magnetic cell is twice as large as the crystal's primitive cell. That folds the bands, so the next band can be the same one, brought from another wavevector.", "The remaining notes are on the crystal's structure and ground state.", "The magnetic order is undecided, since the lowest states are too close to rank with confidence.", "The gap depends on the order: in r²SCAN+U and on the same k-points, another state, with a net moment of 1.0 μB per formula unit, has a gap that is 0.33 eV narrower.", "In its magnetic order, a distortion shifts atoms by up to 0.03 Å, which is averaged out in the structure that is given."]}, "run_times": {"this_property": ["r²SCAN+U single point with band energies, 6 runs (30 atoms, 144 k-points, spin-polarised): from 3.2 min (bands at 2 k-points) to 13 min (bands at 320 k-points) on 16 vCPUs (Intel Xeon), summing to 36 min.", "BoltzTraP2, band interpolation and Boltzmann transport (30 atoms, 6 bands, 614 irreducible k-points): 9 s on 4 vCPUs (AMD EPYC).", "Together these used 9.5 vCPU-hours."]}}